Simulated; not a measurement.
{"formula": "FrWF6", "space_group": "C2/c", "property": "electric field gradients and quadrupole couplings", "method": {"name": "r²SCAN+U (U = 3 eV on W)", "program": "dft", "known_error": "In our tests on 74 crystals, none a known magnet or with a U, 83 quadrupole couplings lay typically 10% from the measured ones, but small ones can be far off, and in four salts with nearly degenerate d orbitals Fe's Mössbauer splittings were mostly 1.6 to 3 times too large."}, "notes": ["The gradients are for atoms at rest. Vzz is the tensor's principal value of largest size. A site's number counts its element's sites in the structure's order.", "Spin–orbit coupling is left out, which can move the gradients at and beside W. In our tests it moved some heavy elements' by next to nothing, and Bi's in Bi₂Se₃ by over half.", "We haven't compared a gradient at Fr and W with measurement, so the known error doesn't cover it.", "The gradients are those of the magnetic state, whose order, uneven filling of the orbitals or slight distortion can give a site a gradient or an asymmetry that the structure's symmetry forbids. Where it makes a site's atoms differ, the largest is given.", "The remaining notes are on the crystal's structure and ground state.", "Nearly all the compounds of Fr from which the hull is built are copies of like elements' compounds, so a missing competing phase is likelier than usual.", "The gap in r²SCAN+U may be too narrow, but a U on Mo or W can also open a gap in a crystal that is really a metal.", "The magnetic orders were compared without spin–orbit coupling, which is strong on W, and can change which is lowest.", "r²SCAN+U can choose the wrong magnetic order, or give one to a crystal that really has none.", "A U can give moments to a compound with one d electron that really has none, as it does the metal SrVO₃, and VO₂, whose ions really pair."], "caution": "The crystal's structure or ground state is in some doubt; see the notes after the results.", "structure": {"cell": {"a": 11.404, "b": 5.107, "c": 11.136, "beta": 99.04}, "sites": [["Fr", "4e", 0, 0.1225, 0.25], ["W", "4c", 0.25, 0.25, 0], ["F", "8f", 0.1127, 0.3925, 0.9002], ["F", "8f", 0.1487, 0.0281, 0.5324], ["F", "8f", 0.215, 0.408, 0.144]], "relaxed_in": "r²SCAN+U (U = 3 eV on W)", "starting_structure": "a guess, made by putting other elements into another crystal's structure, with its cell estimated from like compounds, by learned potentials and a fit to DFT's volumes"}, "values": {"sites": {"Fr": {"Vzz_1e21_V_per_m2": 2.57, "asymmetry": 0.18}, "W": {"Vzz_1e21_V_per_m2": -25.3, "asymmetry": 0.68}, "F1": {"Vzz_1e21_V_per_m2": 7.96, "asymmetry": 0.52, "Vzz_axis": "towards a neighbouring W"}, "F2": {"Vzz_1e21_V_per_m2": 6.91, "asymmetry": 0.65, "Vzz_axis": "towards a neighbouring W"}, "F3": {"Vzz_1e21_V_per_m2": 6.66, "asymmetry": 0.64, "Vzz_axis": "towards a neighbouring W"}}}, "ground_state": {"method": "r²SCAN+U", "program": "dft", "energy_above_hull_meV_per_atom": 0, "magnetic_order": "ferromagnetic", "kind_of_order_is_decided_in_this_method": false}, "notes_on_the_results": {"notes": ["By Löwdin's projections, F1's p orbital along the axis of Vzz holds 1.79 electrons, and the two across it 1.90 each on average; F2's p orbital along the axis of Vzz holds 1.79 electrons, and the two across it 1.89 each on average; F3's p orbital along the axis of Vzz holds 1.79 electrons, and the two across it 1.88 each on average. These counts move charge from anions to cations, so they compare only between sites with like neighbours, and to about 0.03 electron. In our tests an imbalance of under 0.2 electron followed the gradient poorly.", "The remaining notes are on the crystal's structure and ground state.", "The magnetic order is undecided, since the lowest states are too close to rank with confidence.", "The electrons with a U may settle in several states, and this is the lowest that a search found in this cell."]}, "run_times": {"this_property": ["r²SCAN+U single point with electric field gradients (16 atoms, 144 k-points, spin-polarised): 35 s on 16 vCPUs (Intel Xeon).", "r²SCAN+U single point (16 atoms, 144 k-points, spin-polarised): 39 s on 16 vCPUs (Intel Xeon).", "Together these used 20 vCPU-minutes."]}}